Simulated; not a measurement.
{"material": "amorphous Si₃₆Al₂₈Sr₂₀B₁₆ oxide", "family": "silicate glasses and oxynitrides", "design": {"base": "Si", "second": "B", "second_percent": 16, "third": "Sr", "third_percent": 20, "fourth": "Al", "fourth_percent": 28, "nitrogen": 0}, "nominal_atomic_percent": {"Al": 10.85, "B": 6.2, "O": 61.24, "Si": 13.95, "Sr": 7.75}, "method": "One cell of this glass, which learned potentials quenched from the melt and DFT then relaxed. One cell's values scatter about the glass's. Springs kept the hot anions from pairing. So fast a quench leaves more disorder than a real glass has, and the composition may really crystallise or unmix. VASP then calculated the cells in r²SCAN+rVV10 at one k-point, without spin. A cell counts as relaxed if no force is over 0.15 eV/Å. A learned potential proposes how the ions follow a strain or a field, and directions in which it slides are pinned. That can leave one cell's modulus a fifth too high. The moduli are Voigt's averages, an upper bound. Neighbours are counted within 1.32 times the cation's usual distance to its three nearest anions, and their means are over the cations. The mean bond length averages each kind of bond's median. The formation energy is from the elements' crystals and molecules, whose runs had their own cutoff and k-meshes, with no correction. The electrons' responses are plain r²SCAN's. The spectrum is of independent electrons on a finer mesh, with the empty bands raised by HSE06's shift. Tauc's line is fitted where α is 30,000 to 200,000 per cm, and no gap is given where it ends well below the cells' lowest transitions. The index is at 633 nm, from ε∞ in a finite field, with that spectrum's dispersion.", "check_against_measurements": {"summary": "Against measurements on dense films and bulk glasses of oxides and oxynitrides, this method's mean error, and its root-mean-square error in a change, were: density 1% low and 5% (45 cases); Young's modulus 18% low and 21% (29 cases); index 1% high and 3% (34 cases); dielectric constant κ 3% low and 37% (76 cases); Tauc gap 13% low and 23% (31 cases, and 1 with no value). Over amorphous materials of all sorts, they were 1% high and 2% for 50 bond lengths, and 1% high and 13% for 53 coordination numbers. No formation energy or thermal conductivity was compared.", "properties": {"density": {"bar": "met", "least_change_taken_as_resolved": "12%"}, "Young's modulus": {"bar": "missed, with an error in a change of 21% (23% among films), against a bar of 11% and 64% for predicting no change", "least_change_taken_as_resolved": "26%"}, "refractive index": {"bar": "missed, with an error in a change of 4.1% among films, against a bar of 3.5% and 19% for predicting no change", "least_change_taken_as_resolved": "7%"}, "dielectric constant κ": {"bar": "missed, with an error in a change of 37% (45% among films), against a bar of 15% and 90% for predicting no change", "least_change_taken_as_resolved": "57%"}, "Tauc gap": {"bar": "missed, with an error in a change of 23%, against a bar of 9% and 39% for predicting no change", "least_change_taken_as_resolved": "26%"}, "mean bond length": {"bar": "missed, with an error in a change of 2.7% among films, against a bar of 2% and 22% for predicting no change", "least_change_taken_as_resolved": "4%"}, "mean coordination number": {"bar": "missed, with an error in a change of 13% (15% among films), against a bar of 10% and 69% for predicting no change", "least_change_taken_as_resolved": "17%"}}}, "atoms_in_the_cell": {"Al": 10, "B": 6, "O": 60, "Si": 14, "Sr": 8}, "density_g_per_cm3": 3.083, "youngs_modulus_gpa": 76.528, "mean_coordination": 4.684, "mean_bond_length_angstrom": 1.979, "formation_energy_ev_per_atom": -3.088, "static_dielectric_constant": 7.256, "refractive_index": 1.597, "tauc_gap_ev": 6.398, "bulk_modulus_gpa": 58.268, "shear_modulus_gpa": 29.868, "electronic_dielectric_constant": 2.516, "hse06_gap_between_levels_at_gamma_ev": 5.583, "failures": [], "structure_from_the_learned_potential": {"cubic_cell_side_angstrom": 10.953, "positions_angstrom": {"Al": [[2.855, 5.517, 6.154], [9.095, 7.366, 7.239], [7.107, 2.437, 7.036], [7.342, 6.119, 10.497], [4.099, 9.282, 4.708], [2.355, 10.565, 6.461], [9.576, 7.896, 0.076], [6.74, 7.959, 3.389], [1.739, 7.982, 2.549], [10.646, 9.883, 6.838]], "B": [[8.134, 4.951, 8.019], [1.178, 6.974, 10.691], [6.534, 9.874, 5.047], [4.225, 9.252, 10.182], [8.973, 10.754, 0.678], [6.477, 8.19, 6.864]], "O": [[9.691, 2.23, 3.998], [7.821, 4.047, 7.036], [3.368, 6.599, 7.483], [0.541, 3.71, 10.063], [2.378, 6.066, 3.058], [6.571, 9.508, 6.427], [9.946, 10.903, 5.555], [5.358, 2.71, 7.193], [4.021, 5.67, 4.896], [7.288, 5.052, 9.097], [7.786, 6.611, 3.469], [3.205, 3.586, 10.042], [4.154, 8.535, 0.403], [1.587, 7.588, 0.868], [4.248, 2.291, 4.832], [1.011, 3.702, 3.592], [10.34, 2.458, 6.478], [3.34, 8.754, 9.142], [7.859, 1.634, 5.687], [7.825, 5.331, 1.023], [9.38, 4.681, 2.982], [7.601, 1.457, 8.411], [9.586, 7.152, 1.642], [4.669, 6.502, 2.201], [3.035, 3.834, 6.765], [9.775, 9.617, 0.5], [8.159, 7.608, 10.08], [5.618, 2.189, 2.437], [0.841, 1.055, 3.374], [0.573, 1.17, 10.353], [9.254, 5.723, 7.862], [8.314, 0.228, 10.467], [9.914, 7.205, 5.697], [5.261, 7.801, 4.386], [10.658, 2.596, 1.522], [7.482, 9.37, 4.202], [3.123, 8.192, 3.668], [9.501, 8.993, 7.8], [4.924, 10.363, 9.998], [1.021, 10.757, 7.632], [1.684, 4.42, 1.193], [0.072, 7.496, 10.078], [3.521, 3.666, 2.789], [3.562, 9.176, 6.517], [9.228, 2.635, 10.311], [1.919, 5.965, 10.082], [7.412, 7.277, 6.759], [1.676, 9.844, 2.223], [0.922, 8.842, 6.054], [3.333, 1.048, 2.566], [3.108, 1.199, 6.905], [6.68, 2.393, 10.74], [0.435, 7.825, 3.701], [5.391, 10.457, 4.626], [2.651, 10.558, 4.65], [1.274, 6.103, 5.699], [6.441, 8.278, 1.682], [8.848, 0.435, 1.823], [5.488, 7.986, 7.843], [5.618, 6.5, 10.686]], "Si": [[1.94, 4.418, 10.57], [0.072, 2.458, 3.089], [2.158, 4.509, 2.709], [7.898, 1.761, 9.96], [10.752, 2.463, 10.856], [4.272, 2.296, 3.231], [3.865, 8.106, 7.734], [0.495, 7.47, 5.278], [9.465, 1.517, 5.523], [2.133, 0.112, 3.168], [3.985, 6.727, 3.679], [8.69, 5.945, 2.292], [3.961, 2.492, 6.397], [5.236, 7.449, 1.0]], "Sr": [[7.869, 2.836, 2.047], [4.558, 1.603, 0.22], [1.137, 2.272, 8.035], [9.714, 9.61, 3.256], [9.713, 4.713, 5.374], [4.841, 4.893, 8.766], [7.275, 9.71, 8.952], [1.079, 9.834, 10.345]]}}, "structure_relaxed_by_dft": {"cubic_cell_side_angstrom": 10.876, "positions_angstrom": {"Al": [[2.923, 5.428, 6.154], [9.059, 7.331, 7.238], [7.087, 2.385, 6.957], [7.34, 5.999, 10.375], [4.133, 9.189, 4.68], [2.322, 10.371, 6.424], [9.409, 7.952, 0.014], [6.766, 7.854, 3.401], [1.782, 7.883, 2.498], [10.579, 9.843, 6.836]], "B": [[8.129, 4.882, 7.885], [1.115, 6.955, 10.566], [6.566, 9.831, 5.025], [4.142, 9.121, 10.145], [8.615, 10.802, 0.707], [6.499, 8.198, 6.872]], "O": [[9.652, 2.266, 3.989], [7.799, 3.993, 6.888], [3.529, 6.446, 7.477], [0.289, 3.739, 10.0], [2.411, 6.016, 3.016], [6.608, 9.515, 6.419], [9.936, 10.832, 5.516], [5.344, 2.591, 7.113], [4.037, 5.547, 4.849], [7.309, 4.957, 8.977], [7.807, 6.493, 3.473], [2.926, 3.443, 9.896], [4.172, 8.365, 0.421], [1.582, 7.503, 0.824], [4.219, 2.289, 4.748], [1.116, 3.625, 3.588], [10.276, 2.458, 6.462], [3.275, 8.597, 9.103], [7.812, 1.547, 5.618], [7.928, 5.313, 0.991], [9.573, 4.755, 2.902], [7.625, 1.473, 8.378], [9.502, 7.314, 1.634], [4.743, 6.349, 2.214], [3.024, 3.734, 6.722], [9.337, 9.721, 0.169], [8.067, 7.508, 9.907], [5.644, 2.118, 2.376], [0.839, 0.997, 3.382], [0.287, 1.185, 10.166], [9.255, 5.655, 7.741], [7.595, 0.472, 10.738], [9.915, 7.241, 5.704], [5.29, 7.696, 4.394], [10.616, 2.551, 1.528], [7.504, 9.279, 4.188], [3.201, 8.123, 3.573], [9.447, 8.964, 7.806], [4.742, 10.29, 9.97], [1.036, 10.669, 7.663], [1.603, 4.445, 1.158], [0.014, 7.559, 9.991], [3.544, 3.607, 2.608], [3.578, 9.014, 6.473], [8.877, 2.666, 10.514], [1.762, 5.91, 9.906], [7.391, 7.25, 6.71], [1.668, 9.75, 2.165], [0.995, 8.857, 6.044], [3.321, 1.013, 2.526], [3.092, 1.099, 6.813], [6.225, 2.743, 10.286], [0.513, 7.776, 3.7], [5.409, 10.373, 4.58], [2.67, 10.424, 4.609], [1.365, 6.111, 5.725], [6.471, 8.155, 1.678], [8.828, 0.459, 1.89], [5.538, 8.048, 7.896], [5.623, 6.321, 10.627]], "Si": [[1.742, 4.383, 10.446], [0.124, 2.426, 3.083], [2.183, 4.466, 2.639], [7.539, 1.928, 9.922], [10.474, 2.471, 10.789], [4.284, 2.26, 3.156], [3.918, 7.984, 7.727], [0.577, 7.46, 5.28], [9.426, 1.512, 5.491], [2.14, 0.066, 3.146], [4.03, 6.636, 3.661], [8.762, 5.974, 2.257], [3.94, 2.396, 6.325], [5.271, 7.302, 1.001]], "Sr": [[7.877, 2.884, 2.13], [4.417, 1.535, 0.226], [1.167, 2.26, 8.008], [9.723, 9.562, 3.253], [9.739, 4.73, 5.324], [4.87, 4.566, 8.858], [7.271, 9.729, 8.99], [0.997, 9.842, 10.161]]}}, "run_times": ["melt and quench on the learned potential PET-MAD-S 1.6 (with VASP's single points, to correct its pressure), 6 runs (98 to 103 atoms): 2,987 to 7,414 s each on 4 vCPUs (AMD EPYC, Intel Xeon).", "r²SCAN+rVV10 relaxation in VASP, 6 runs (98 to 103 atoms): 221 to 1,340 s each on 16 vCPUs (AMD EPYC, Intel Xeon).", "r²SCAN response to a field in VASP, 4 runs (98 to 103 atoms): 639 to 2,129 s each on 16 vCPUs (AMD EPYC, Intel Xeon).", "r²SCAN+rVV10 force constants in VASP, 4 runs (98 to 103 atoms): 621 to 1,193 s each on 16 vCPUs (AMD EPYC, Intel Xeon).", "r²SCAN+rVV10 elastic constants in VASP, 6 runs (98 to 103 atoms): 753 to 1,710 s each on 16 vCPUs (AMD EPYC, Intel Xeon).", "HSE06 levels in VASP, 4 runs (98 to 103 atoms): 121 to 258 s each on 16 vCPUs (AMD EPYC, Intel Xeon).", "r²SCAN optical spectrum in VASP, 4 runs (98 to 103 atoms): 548 to 666 s each on 16 vCPUs (AMD EPYC, Intel Xeon).", "r²SCAN response to a field in VASP (again, by damped steps, as the Born charges had missed their sum rule), 2 runs (101 to 103 atoms): 1,141 to 2,745 s each on 16 vCPUs (AMD EPYC, Intel Xeon)."]}